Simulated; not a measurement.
{"material": "amorphous Ge₄₉Sb₂₁Te₃₀", "family": "selector and phase-change alloys", "design": {"base": "Ge", "second": "Te", "second_percent": 30, "third": "Sb", "third_percent": 21, "fourth": null, "fourth_percent": 0}, "nominal_atomic_percent": {"Ge": 49.0, "Sb": 21.0, "Te": 30.0}, "method": "One cell of this glass, which learned potentials quenched from the melt and DFT then relaxed. One cell's values scatter about the glass's. The melts were cooled under a load, which was chosen to bring six trial glasses near their measured densities. So fast a quench leaves more disorder than a real glass has, and the composition may really crystallise or unmix. VASP then calculated the cells in r²SCAN+rVV10 at one k-point, without spin. A cell counts as relaxed if no force is over 0.15 eV/Å. A learned potential proposes how the ions follow a strain or a field, and directions in which it slides are pinned. That can leave one cell's modulus a fifth too high. The moduli are Voigt's averages, an upper bound. Neighbours are counted within 0.4 Å of the sum of their covalent radii but not across four-membered rings, and their means are over the atoms. The mean bond length averages each kind of bond's median. The formation energy is from the elements' crystals and molecules, whose runs had their own cutoff and k-meshes, with no correction. The electrons' responses are plain r²SCAN's. The spectrum is of independent electrons on a finer mesh, with the empty bands raised by HSE06's shift. Tauc's line is fitted where α is 100,000 to 400,000 per cm. The index is at 1550 nm, from that spectrum alone. The index leaves out the defects' absorption, below the Tauc gap or under 0.25 eV in r²SCAN. A nearly gapless cell's index can be a fifth from the others'.", "check_against_measurements": {"summary": "Against measurements on chalcogenide films and glasses, this method's mean error, and its root-mean-square error in a change, were: density 3% low and 4% (32 cases, and 1 with no value); Young's modulus 14% low and 20% (32 cases); index 7% high and 11% (18 cases); dielectric constant κ 4% high and 24% (8 cases, and 2 with no value); Tauc gap 22% low and 29% (27 cases). Over amorphous materials of all sorts, they were 1% high and 2% for 50 bond lengths, and 1% high and 13% for 53 coordination numbers. Between like materials the Tauc gap did no better than predicting no change. There were too few cases to judge dielectric constant κ. No formation energy or thermal conductivity was compared.", "properties": {"density": {"bar": "met", "least_change_taken_as_resolved": "10%"}, "Young's modulus": {"bar": "missed, with an error in a change of 20%, against a bar of 13% and 44% for predicting no change", "least_change_taken_as_resolved": "22%"}, "refractive index": {"bar": "missed, with an error in a change of 11%, against a bar of 3.5% and 22% for predicting no change", "least_change_taken_as_resolved": "13%"}, "mean bond length": {"bar": "missed, with an error in a change of 2.7% among films, against a bar of 2% and 22% for predicting no change", "least_change_taken_as_resolved": "4%"}, "mean coordination number": {"bar": "missed, with an error in a change of 13% (15% among films), against a bar of 10% and 69% for predicting no change", "least_change_taken_as_resolved": "17%"}}, "failed": {"Tauc gap, between like materials": "an error in a change of 29%, against a bar of 9% and 24% for predicting no change"}}, "atoms_in_the_cell": {"Ge": 47, "Sb": 20, "Te": 29}, "density_g_per_cm3": 5.649, "youngs_modulus_gpa": 42.581, "mean_coordination": 3.208, "mean_bond_length_angstrom": 2.661, "formation_energy_ev_per_atom": 0.107, "refractive_index": 5.127, "tauc_gap_ev": 0.273, "bulk_modulus_gpa": 30.762, "shear_modulus_gpa": 16.773, "hse06_gap_between_levels_at_gamma_ev": 0.4, "failures": ["It gave no response to a field. Its gap in r²SCAN is under 0.25 eV, which is too narrow for a finite field."], "structure_from_the_learned_potential": {"cubic_cell_side_angstrom": 14.1, "positions_angstrom": {"Ge": [[12.508, 0.163, 13.942], [11.885, 1.838, 10.637], [2.765, 12.301, 7.998], [12.14, 8.748, 1.639], [6.063, 9.016, 11.05], [0.752, 11.83, 3.189], [8.935, 6.522, 1.282], [7.533, 1.674, 8.385], [12.542, 7.639, 11.472], [6.872, 9.812, 4.504], [9.557, 8.754, 2.21], [13.592, 5.612, 5.353], [8.238, 2.274, 6.088], [10.471, 2.619, 2.804], [11.269, 9.831, 11.386], [0.52, 6.906, 12.869], [7.762, 7.816, 12.288], [5.218, 4.314, 6.406], [5.96, 3.615, 8.681], [12.706, 11.776, 10.299], [9.819, 4.152, 6.462], [5.013, 13.756, 10.997], [11.117, 5.568, 10.813], [7.657, 10.386, 9.737], [10.731, 10.369, 7.085], [6.725, 6.869, 0.201], [9.189, 4.859, 3.07], [6.529, 11.485, 7.843], [6.552, 1.714, 1.002], [13.107, 13.993, 11.531], [5.427, 7.255, 9.48], [5.61, 8.825, 1.106], [4.763, 8.081, 7.267], [6.694, 13.581, 9.157], [3.513, 6.005, 10.417], [13.451, 9.611, 7.396], [13.165, 12.455, 1.331], [3.092, 7.059, 12.624], [0.182, 7.494, 1.154], [4.028, 3.557, 10.224], [11.13, 4.58, 8.525], [8.713, 6.022, 5.259], [5.131, 0.116, 4.65], [1.413, 0.458, 11.028], [2.523, 7.095, 7.03], [6.047, 2.513, 4.975], [4.368, 10.583, 7.048]], "Sb": [[7.497, 10.544, 1.965], [8.558, 5.405, 11.523], [3.616, 5.249, 2.502], [9.911, 13.603, 13.953], [1.536, 1.494, 5.339], [1.171, 6.203, 9.087], [7.539, 5.74, 8.884], [3.564, 0.678, 7.257], [8.751, 12.671, 10.631], [0.137, 12.236, 7.681], [6.929, 13.7, 2.663], [4.595, 5.21, 13.893], [3.91, 8.105, 3.092], [2.797, 12.274, 10.683], [4.899, 2.056, 12.279], [11.945, 3.723, 12.552], [10.054, 8.282, 4.896], [6.061, 6.628, 5.319], [1.919, 2.318, 9.115], [4.147, 9.556, 12.981]], "Te": [[13.69, 13.507, 5.147], [2.662, 4.645, 6.041], [12.783, 10.26, 3.899], [6.295, 12.501, 12.949], [10.829, 12.762, 8.631], [6.66, 3.816, 2.75], [0.981, 8.532, 5.499], [10.711, 12.367, 2.302], [12.215, 6.675, 7.449], [4.622, 12.719, 1.093], [3.095, 0.854, 3.089], [12.867, 2.034, 1.679], [12.77, 2.548, 8.331], [9.679, 8.824, 9.061], [0.82, 5.263, 2.325], [9.19, 2.084, 10.449], [11.984, 3.242, 5.165], [9.305, 9.774, 13.153], [9.451, 0.661, 4.397], [8.246, 11.725, 5.895], [2.438, 1.242, 13.313], [0.485, 8.877, 9.798], [11.763, 6.489, 3.574], [11.212, 6.482, 13.987], [4.451, 11.097, 4.508], [1.969, 9.373, 1.447], [0.57, 4.333, 12.404], [9.098, 2.165, 0.307], [13.12, 10.417, 13.721]]}}, "structure_relaxed_by_dft": {"cubic_cell_side_angstrom": 14.106, "positions_angstrom": {"Ge": [[12.434, 0.139, 13.844], [11.919, 1.895, 10.553], [2.732, 12.232, 7.99], [12.182, 8.602, 1.817], [6.081, 8.986, 11.121], [0.72, 11.803, 3.153], [8.908, 6.433, 1.324], [7.562, 1.689, 8.456], [12.72, 7.726, 11.309], [7.001, 9.791, 4.453], [9.509, 8.764, 2.035], [13.719, 5.964, 5.344], [8.334, 2.281, 6.14], [10.446, 2.71, 2.833], [11.576, 9.958, 11.7], [0.526, 6.896, 12.825], [7.843, 7.792, 12.299], [5.243, 4.369, 6.515], [5.99, 3.623, 8.783], [12.694, 11.767, 10.219], [9.885, 4.207, 6.486], [4.951, 13.677, 11.02], [11.282, 5.609, 10.794], [7.639, 10.355, 9.768], [10.576, 10.413, 7.016], [6.729, 6.728, 0.162], [9.005, 4.857, 3.185], [6.489, 11.518, 7.935], [6.451, 1.714, 1.058], [13.064, 13.993, 11.433], [5.476, 7.242, 9.51], [5.599, 8.678, 1.093], [4.764, 8.098, 7.328], [6.699, 13.601, 9.245], [3.52, 5.997, 10.369], [13.432, 9.656, 7.378], [13.104, 12.451, 1.282], [3.071, 7.058, 12.573], [0.213, 7.453, 1.122], [4.001, 3.552, 10.291], [11.33, 4.667, 8.468], [8.662, 6.099, 5.376], [5.189, 0.263, 4.603], [1.373, 0.404, 10.968], [2.538, 7.097, 6.974], [6.127, 2.597, 5.08], [4.387, 10.57, 7.037]], "Sb": [[7.405, 10.503, 1.847], [8.706, 5.409, 11.538], [3.481, 5.116, 2.489], [9.829, 13.682, 13.873], [1.553, 1.469, 5.369], [1.188, 6.173, 9.023], [7.603, 5.743, 8.918], [3.581, 0.588, 7.245], [8.755, 12.617, 10.712], [0.103, 12.319, 7.683], [6.983, 13.736, 2.687], [4.511, 5.149, 13.862], [3.907, 7.969, 3.126], [2.733, 12.189, 10.666], [4.826, 1.961, 12.329], [12.007, 3.768, 12.594], [9.879, 8.385, 4.834], [6.026, 6.713, 5.329], [1.95, 2.267, 9.059], [4.135, 9.524, 12.995]], "Te": [[13.675, 13.53, 5.097], [2.702, 4.582, 6.112], [12.669, 10.347, 3.909], [6.305, 12.477, 12.995], [10.716, 12.766, 8.65], [6.507, 3.889, 2.806], [1.002, 8.561, 5.439], [10.604, 12.286, 2.175], [12.214, 6.878, 7.443], [4.59, 12.725, 1.102], [3.118, 0.862, 3.063], [12.79, 2.046, 1.537], [12.86, 2.516, 8.164], [9.517, 8.772, 8.876], [0.667, 5.179, 2.338], [9.214, 2.1, 10.522], [12.011, 3.327, 5.083], [9.379, 9.751, 13.213], [9.463, 0.671, 4.374], [8.216, 11.753, 5.979], [2.319, 1.175, 13.301], [0.628, 8.895, 9.735], [11.719, 6.585, 3.622], [11.162, 6.348, 14.07], [4.585, 11.034, 4.481], [1.961, 9.362, 1.548], [0.645, 4.304, 12.534], [9.006, 2.243, 0.344], [13.394, 10.39, 13.675]]}}, "run_times": ["melt and quench on a learned NEP in LAMMPS, and an anneal on PET-MAD-S 1.6, 6 runs (96 to 104 atoms): 776 to 1,447 s each on 4 vCPUs (AMD EPYC, Intel Xeon).", "r²SCAN+rVV10 relaxation in VASP, 6 runs (96 to 104 atoms): 369 to 1,483 s each on 16 vCPUs (AMD EPYC, Intel Xeon).", "a step, with no result, 4 runs: 43 to 144 s each on 16 vCPUs (AMD EPYC, Intel Xeon).", "r²SCAN+rVV10 elastic constants in VASP, 6 runs (96 to 104 atoms): 675 to 1,615 s each on 16 vCPUs (AMD EPYC, Intel Xeon).", "HSE06 levels in VASP, 4 runs (96 to 104 atoms): 143 to 327 s each on 16 vCPUs (AMD EPYC).", "r²SCAN optical spectrum in VASP, 4 runs (96 to 104 atoms): 375 to 731 s each on 16 vCPUs (AMD EPYC)."]}